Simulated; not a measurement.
{"formula": "BaV2O6·H2O", "space_group": "P2_12_12_1", "property": "the elastic constants, and the bulk, shear and Young's moduli", "method": {"name": "small strains, starting from the crystal as relaxed in r²SCAN", "program": "VASP 6.6.1", "run_in": "r²SCAN", "as_run": ["VASP strained the relaxed crystal, in r²SCAN."], "by_quantity": ["bulk modulus: r²SCAN, Hill's mean"], "in_general": "The cell is strained slightly along each independent direction, its atoms are relaxed, and the elastic constants are read from the stresses, in the ground state's own method and magnetic order. The moduli are Hill's means for a dense polycrystal at 0 K. They say how a perfect crystal gives at first, and nothing of when it yields or breaks. Our DFT code, VASP or ABINIT gives the forces and stresses, and our own scripts fit the constants to them. Outside our DFT code they also relax the atoms, and they correct VASP's stress for its cutoff."}, "notes": ["VASP strained the relaxed crystal, in r²SCAN."], "structure": {"cell": {"a": 7.389, "b": 9, "c": 9.784}, "sites": [["Ba", "4a", 0.2369, 0.1049, 0.4738], ["V", "4a", 0.0309, 0.7707, 0.6767], ["V", "4a", 0.2216, 0.4971, 0.4919], ["O", "4a", 0.0072, 0.2373, 0.6605], ["O", "4a", 0.0554, 0.5955, 0.5909], ["O", "4a", 0.1026, 0.3816, 0.3953], ["O", "4a", 0.1058, 0.8598, 0.3345], ["O", "4a", 0.1419, 0.6039, 0.0853], ["O", "4a", 0.1571, 0.3735, 0.8897], ["O", "4a", 0.2144, 0.8729, 0.6701], ["H", "4a", 0.0158, 0.8719, 0.2621], ["H", "4a", 0.1518, 0.7597, 0.3253]], "relaxed_in": "r²SCAN", "starting_structure": "one from the Crystallography Open Database (Avtamonova et al., Izvestiya Akademii Nauk SSSR, Neorganicheskie Materialy, 1988), to which we added H by geometry"}, "values": {"bulk_modulus_in_GPa": 34, "shear_modulus_in_GPa": 18, "Young's_modulus_in_GPa": 45}, "notes_on_the_results": {"notes": ["Elastic constants in GPa (atoms relaxed under strains of about 1%, x along a and y in the plane of a and b): C₁₁ = 62.1, C₁₂ = 30.2, C₁₃ = 24.2, C₂₂ = 77.7, C₂₃ = 24.7, C₃₃ = 33.5, C₄₄ = 15.4, C₅₅ = 21.0, C₆₆ = 27.2.", "A polycrystal, by Hill's mean: bulk modulus 34.0 GPa, shear modulus 17.7 GPa, Young's modulus 45.3 GPa, Poisson's ratio 0.28."]}, "run_times": {"this_calculation": ["The learned potential PET-OMat, finite-difference Hessian to precondition DFT's relaxation, 7 runs (48 atoms): 19 to 33 s each on 4 vCPUs (AMD EPYC), summing to 3.5 min.", "VASP, r²SCAN relaxation in a fixed cell for the elastic constants, 6 runs (48 atoms, 36 k-points): from 57 min (10 steps) to 2.6 h (16 steps) on 32 vCPUs, summing to 11 h.", "VASP, r²SCAN relaxation in a fixed cell for the elastic constants (48 atoms, 36 k-points, 3 steps): 38 min on 16 vCPUs (Intel Xeon).", "Together these used 360 vCPU-hours."]}}